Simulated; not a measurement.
{"what": "The passage of one Na atom through monolayer 1H-MoS₂ with Nb in place of one Mo.", "series": ["Metals through monolayer 1H-MoS₂ with Nb in place of one Mo (the metal changes)", "Na through openings in monolayer 1H-MoS₂ (the opening changes)"], "method": "Plane-wave PAW DFT in our DFT code, with a smooth cutoff about 450 eV, Gaussian smearing of 0.01 eV, a dipole correction and a search for lower electronic states at each minimum and top. Structures, and every value that names no other method, are from r²SCAN+rVV10 on Γ alone, at its own lattice constant. The values of HSE06+rVV10, rev-vdW-DF2, RPBE are single points at those structures, and not their own minima or saddles. HSE06's rVV10 has our DFT code's own fitted damping. RPBE has no dispersion. Each value under energies includes the change that r²SCAN+rVV10 gave on a Γ-centred 3×3 k-mesh. The periodic cell is neutral, with one guest, and the sheet free-standing, with no substrate, metal film or field. Energies are static, with no zero-point or thermal terms, and with collinear spin and no spin–orbit coupling.", "search": "The learned potential PET-MAD-S 1.6 proposed the structures: it dropped the atom on up to ten spots of each face (or of one, where they're alike) and put it at 16 random places in the sheet, all within 2.4 Å of the defect's middle, and relaxed 14 ways through, of which 3 had their minima relaxed in DFT. The minima and tops given here were then relaxed in r²SCAN+rVV10, with every atom free and the cell fixed, the tops by a climbing elastic band. The atom was also dropped into the widest channel in r²SCAN+rVV10 itself. The path is the lowest over all those hops, which may be joined through copies by symmetry. Hops that looked far lower than the highest weren't climbed. No path was tried on which the atom stays behind in place of one of the sheet's, so a lower route may exist. The landings and the path were chosen on the coarser k-mesh. In choosing the deepest minimum, one more within 0.15 eV of the lowest was also compared on the finer one.", "lab_check": "The barriers are unchecked, as we found no measured one for a metal's passage through a known opening. Against related measurements, mostly on supported sheets or bulk crystals, r²SCAN+rVV10 missed two of our marks. Taking a top under the free atom's energy plus 0.3 eV as passable, it gave 4 of 5 reported outcomes (3 of them inferred with DFT's help), but not the only one that was blocked, Au at bilayer silica. For K on graphene it gave a binding 46% (0.46 eV) stronger, and a height just over 7% lower, than those on graphite, against marks of 25% and 7%. It met our marks on 6 bond lengths in graphene's holes (1.2% off on average; 4 are EXAFS fits of N-doped carbon powders) and on adatoms' sites and magnetism (5 of 6 right, but not Co's site).", "known_errors": "The search can miss a lower path or minimum. A second one, with other random starts and twice the effort, moved 5 of 58 random cases' barriers by over 0.1 eV: one down by 0.4 eV (53%), and four up by 8 to 14%. Another learned potential led DFT to a barrier over 0.1 eV lower in 2 of 27 (by 4 to 5%), and to such a deeper minimum in 1 of 28 (by 7% of its binding). Cells about twice as large moved 10 barriers by 0.05 eV on average (1.5% of their mean, but 45% of the smallest), and their binding energies by up to 7%, though the cases that depend most on the k-mesh weren't among them. In 4 cases VASP, on the same structures, differed by up to 0.02 eV in the barrier (at most 8%) and up to 0.13 eV in the binding energy (29% of that one).", "definitions": "A minimum counts if the guest has pulled none of the sheet's atoms from its place and lies within 3.2 Å of the defect's axis, or else only where no other was found. A landing is the lowest such one that an atom dropped from that side relaxed into, which can lie within the sheet, or at which the proposed paths stopped at over 2.1 Å from the middle on that side, if the way from there has the same top. A barrier is the path's top over that landing, so it leaves out the energy to get away again afterwards. The binding energy is the free atom's and the empty sheet's, less that of the deepest minimum that counts, which needn't lie on the path. A height is over the sheet's middle plane, as that lies about the atom. The solid metal is bcc Na.", "empty_sheet": {"cell": "Mo26S54Nb1", "unstrained_lattice_constant_A": 3.172, "faces_are_alike": true, "widest_straight_channel_radius_to_the_nuclei_A": 1.82, "cell_moment_muB": {"r²SCAN+rVV10": 1.0, "HSE06+rVV10": 1.0, "rev-vdW-DF2": 1.0, "RPBE": 1.0}, "highest_filled_and_lowest_empty_level_from_the_upper_vacuum_eV": {"r²SCAN+rVV10": [-6.12, -5.98], "HSE06+rVV10": [-6.37, -6.03]}, "about": "This is the lowest form that was found from starts near the plain cut. One whose atoms have hopped to other sites could be lower.", "largest_move_as_the_opening_relaxed_A": 0.05}, "free_atom_moment_muB": {"r²SCAN+rVV10": 1.0, "HSE06+rVV10": 1.0, "rev-vdW-DF2": 1.0, "RPBE": 1.0}, "energies": {"barrier_from_above_eV": {"r²SCAN+rVV10": 9.28, "HSE06+rVV10": 9.21, "rev-vdW-DF2": 9.35, "RPBE": 9.63}, "binding_energy_eV": {"r²SCAN+rVV10": 3.35, "HSE06+rVV10": 3.43, "rev-vdW-DF2": 3.07, "RPBE": 2.8}, "top_over_the_free_atom_eV": {"r²SCAN+rVV10": 5.93, "HSE06+rVV10": 5.78, "rev-vdW-DF2": 6.28, "RPBE": 6.83}, "deepest_minimum_over_the_solid_metal_eV": {"r²SCAN+rVV10": -2.22}, "top_over_the_solid_metal_eV": {"r²SCAN+rVV10": 7.06}, "deepest_minimum_over_an_adatom_on_the_perfect_sheet_eV": {"r²SCAN+rVV10": -1.86, "HSE06+rVV10": -1.96, "rev-vdW-DF2": -1.88, "RPBE": -1.93}, "top_over_an_adatom_on_the_perfect_sheet_eV": {"r²SCAN+rVV10": 7.42, "HSE06+rVV10": 7.25, "rev-vdW-DF2": 7.47, "RPBE": 7.7}}, "agreement": {"barrier_from_above": "The 4 functionals span 0.42 eV (5% of r²SCAN+rVV10's value), and agree on the sign.", "binding_energy": "The 4 functionals span 0.63 eV (19% of r²SCAN+rVV10's value), and agree on the sign.", "top_over_the_free_atom": "The 4 functionals span 1.05 eV (18% of r²SCAN+rVV10's value), and agree on the sign."}, "rates": {"about": "log₁₀ of the passages a second of an atom at the upper landing, by Arrhenius's law with an assumed, and not calculated, attempt frequency of 10¹³ per second. It leaves out getting away on the far side, and the atom's leaving by easier ways.", "at_100_C": {"r²SCAN+rVV10": -112.3, "HSE06+rVV10": -111.4, "rev-vdW-DF2": -113.3, "RPBE": -117.1, "spread_in_decades": 5.7}, "at_400_C": {"r²SCAN+rVV10": -56.5, "HSE06+rVV10": -56.0, "rev-vdW-DF2": -57.0, "RPBE": -59.1, "spread_in_decades": 3.1}}, "landing_from_above": {"height_A": 3.56, "nearest_neighbours_A": {"S": [2.75, 2.75, 2.75], "Nb": [3.57]}, "guest_hirshfeld_moment_muB": 0.0, "guest_bader_charge_e": 0.91, "largest_move_of_a_sheet_atom_A": 0.02, "cell_moment_muB": {"r²SCAN+rVV10": 0.0, "HSE06+rVV10": 0.0, "rev-vdW-DF2": 0.0, "RPBE": 0.0}, "highest_filled_and_lowest_empty_level_from_the_upper_vacuum_eV": {"r²SCAN+rVV10": [-5.34, -3.58], "HSE06+rVV10": [-5.61, -3.46]}}, "top_of_the_path": {"height_A": 0.0, "nearest_neighbours_A": {"Nb": [2.2], "Mo": [2.25, 2.25], "S": [2.46, 2.46, 2.47, 2.47, 2.47, 2.47]}, "guest_hirshfeld_moment_muB": 0.0, "guest_bader_charge_e": 0.73, "sheet_bonds_opened": ["Mo–Nb from 3.20 to 3.86 Å", "Mo–Nb from 3.20 to 3.86 Å"], "largest_move_of_a_sheet_atom_A": 0.38, "cell_moment_muB": {"r²SCAN+rVV10": 0.0, "HSE06+rVV10": 0.0, "rev-vdW-DF2": 0.0, "RPBE": 0.0}, "highest_filled_and_lowest_empty_level_from_the_upper_vacuum_eV": {"r²SCAN+rVV10": [-5.98, -4.88], "HSE06+rVV10": [-6.4, -4.66]}, "energy_of_bending_the_sheet_alone_eV": 3.2}, "path": {"about": "From above to below, in r²SCAN+rVV10, without the finer mesh. Energies count from the landing from above, and the images' include the smearing's entropy.", "steps": [{"minimum_eV": 0.0, "height_A": 3.56, "nearest_neighbours_A": {"S": [2.75, 2.75, 2.75], "Nb": [3.57]}}, {"hop": "climbed", "top_eV": 9.24, "images_height_A": [3.56, 3.63, 2.66, 1.15, 0.0, -1.15, -2.64, -3.63, -3.56], "images_eV": [0.0, 0.09, 1.46, 7.94, 9.24, 7.96, 1.52, 0.09, 0.0], "images_cell_moment_muB": [0.0, 0.0, 0.0, 0.0, 0.0, 0.0, 0.0, 0.0, 0.0]}, {"minimum_eV": 0.0, "height_A": -3.56, "nearest_neighbours_A": {"S": [2.75, 2.75, 2.75], "Nb": [3.57]}}], "crosses_this_far_from_the_axis_A": 1.8, "higher_paths_tops_eV": [9.44, 9.65]}, "structures": {"about": "Cartesian positions in Å, from r²SCAN+rVV10, of the guest and of 24 of the sheet's atoms about its way.", "cell": [[14.276, 8.242, 0.0], [-14.276, 8.242, 0.0], [0.0, 0.0, 17.0]], "empty": ["Mo 3.20 -0.01 0.00", "Mo -4.76 2.75 0.00", "S -3.17 1.83 1.55", "S -3.17 1.83 -1.55", "Nb 0.00 0.00 0.00", "S 1.63 -0.94 1.56", "S 1.63 -0.94 -1.56", "Mo -1.59 2.78 0.00", "S 0.00 1.88 1.56", "S 0.00 1.88 -1.56", "S -1.59 4.60 1.55", "S -1.59 4.60 -1.55", "Mo 1.59 2.78 0.00", "S 3.17 1.83 1.55", "S 3.17 1.83 -1.55", "Mo -1.61 -2.77 0.00", "S 0.00 -3.66 1.55", "S 0.00 -3.66 -1.55", "Mo 1.61 -2.77 0.00", "S -4.78 -0.92 1.55", "S -4.78 -0.92 -1.55", "Mo -3.20 -0.01 0.00", "S -1.63 -0.94 1.56", "S -1.63 -0.94 -1.56"], "landing_from_above": ["Na 0.00 0.00 3.57", "Mo 3.20 0.00 0.01", "Mo -4.76 2.75 0.00", "S -3.18 1.84 1.56", "S -3.18 1.83 -1.55", "Nb 0.00 0.00 0.00", "S 1.64 -0.95 1.58", "S 1.62 -0.94 -1.56", "Mo -1.60 2.77 0.01", "S 0.00 1.89 1.58", "S 0.00 1.87 -1.56", "S -1.59 4.60 1.56", "S -1.59 4.59 -1.56", "Mo 1.60 2.77 0.01", "S 3.18 1.84 1.56", "S 3.18 1.83 -1.55", "Mo -1.60 -2.77 0.01", "S 0.00 -3.67 1.56", "S 0.00 -3.67 -1.55", "Mo 1.60 -2.77 0.01", "S -4.78 -0.92 1.56", "S -4.77 -0.92 -1.56", "Mo -3.20 0.00 0.01", "S -1.64 -0.95 1.58", "S -1.62 -0.94 -1.56"], "top_of_the_path": ["Na -1.57 0.91 0.00", "Mo 3.26 -0.03 0.00", "Mo -4.81 2.78 0.00", "S -3.24 1.87 1.54", "S -3.24 1.87 -1.54", "Nb 0.33 -0.19 0.00", "S 1.78 -1.03 1.64", "S 1.78 -1.03 -1.64", "Mo -1.58 3.16 0.00", "S 0.07 1.90 1.56", "S 0.07 1.90 -1.56", "S -1.59 4.79 1.64", "S -1.58 4.79 -1.64", "Mo 1.65 2.80 0.00", "S 3.20 1.83 1.55", "S 3.20 1.83 -1.55", "Mo -1.60 -2.83 0.00", "S 0.02 -3.69 1.55", "S 0.02 -3.69 -1.55", "Mo 1.65 -2.81 0.00", "S -4.94 -1.02 1.64", "S -4.94 -1.02 -1.64", "Mo -3.53 -0.21 0.00", "S -1.61 -1.01 1.56", "S -1.61 -1.01 -1.56"]}, "run_times": ["relaxation with r²SCAN+rVV10 in our DFT code (3 atoms): 6 s on 8 vCPUs (AMD EPYC).", "starting structures, relaxed by the learned potential PET-MAD-S 1.6 (81 atoms): 45 s on 4 vCPUs (AMD EPYC).", "r²SCAN+rVV10 relaxations in our DFT code, with searches for lower electronic states, 9 runs (81 to 82 atoms): 132 to 268 s each on 16 vCPUs (AMD EPYC, Intel Xeon).", "a search for resting places and paths, by the learned potential PET-MAD-S 1.6 (82 atoms): 758 s on 8 vCPUs (Intel Xeon).", "r²SCAN+rVV10 climbing elastic band in our DFT code, with a search for lower electronic states at its top, 5 runs (82 atoms): 445 to 1,740 s each on 16 vCPUs (AMD EPYC).", "single points in our DFT code, with searches for lower electronic states, by r²SCAN+rVV10, rev-vdW-DF2, RPBE, 5 runs (1 to 82 atoms): 30 to 675 s each on 16 vCPUs (AMD EPYC, Intel Xeon 6975P-C).", "HSE06+rVV10 single point in our DFT code, started from r²SCAN+rVV10's, with searches for lower electronic states, 4 runs (1 to 82 atoms): 17 to 78 s each on one H200.", "single points in our DFT code, with searches for lower electronic states, by r²SCAN+rVV10 (81 atoms): 205 s on 16 vCPUs (AMD EPYC).", "r²SCAN+rVV10 relaxation of the solid metal in our DFT code (1 atoms): 9 s on 8 vCPUs (AMD EPYC)."]}